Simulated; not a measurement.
{"reaction": "Ta(tBu)Cl4 → TaHCl4 + Me2C=CH2", "what": "β-Hydride elimination from tBu in (tert-butyl)tetrachlorotantalum, in the gas", "ligands": {"tBu": "tert-butyl"}, "about": "Each species is calculated as one uncharged molecule in vacuum, in its lowest form found, whatever its form in a real solid, liquid or vapour. Molecules are chosen to fill series, and some have never been made.", "series": ["β-Hydride elimination from X in TaCl4X, in the gas"], "method": {"program": "The DFT code, in Gaussian basis sets, with all electrons and scalar relativity (X2C).", "structures": "Shapes, conformers and spins were searched with the learned potential OrbMol-v2. The lowest few of each spin were then relaxed in PBE0-D3(BJ), which also gave the harmonic vibrations. That used x2c-TZVPPall on C and H, and the energies' basis on other atoms.", "energies": "Single points on those structures, each with a search for lower electronic states, in x2c-TZVPPall (quadruple zeta from K on) with added diffuse functions, and with no counterpoise correction. Open shells are unrestricted, and so is a singlet where that lowers it. Each species has the spin that is lowest in ωB97M-V, which is the main method. ωB97M(2) is a double hybrid.", "CCSD(T)": "On restricted Hartree–Fock orbitals, in x2c-TZVPPall, plus MP2's change on going to x2c-QZVPPall with added diffuse functions. Hf to Hg instead have cc-pwCVTZ-PP and cc-pwCVQZ-PP, with core potentials. The valence is correlated, with any shells just under it, and the rest is frozen. It isn't extrapolated to a complete basis.", "thermal_terms": "An ideal gas at 1 bar, of rigid rotors with PBE0-D3(BJ)'s unscaled harmonic vibrations. The entropy of modes under about 100 cm⁻¹ is damped by Grimme's formula. Only one conformer counts, so entropies and free energies of floppy molecules are rough. All the methods share these terms, and the spin–orbit shift.", "charges_and_bond_orders": "Intrinsic charges and spin populations come from the DFT code's own form of intrinsic atomic orbitals, and bond orders are Wiberg–Mayer indices in similar orbitals.", "spin_orbit_coupling": "Its shift is that of self-consistent two-component PBE0, in a triple-zeta basis with spin–orbit core potentials on heavy atoms. A light degenerate radical has its first-order lowering instead, and a free F, Cl or Br atom has its hydride's shift plus that lowering (an atom's from the DFT code's built-in PBE atom)."}, "check_against_measurements": "This kind of step is unchecked, as the check had no such case. On 16 measured enthalpies of reductive elimination (of H2, CH4, SiH4 or a halogen, mostly from groups 13 and 14), ωB97M-V is off by a mean of 11 kJ/mol (3.7%), and passes the marks that were set beforehand.", "check_of_the_search": "Of 139 random reactions that were searched again, with 2.5 times the effort and other random starts, 0 of 263 species and 2 of 32 saddles came out over 4 kJ/mol lower. The largest fall in a barrier was 41 kJ/mol (13%). The reaction enthalpies moved by a mean of 0.1 kJ/mol (0.04%). That leaves out 1 whose repeat hadn't ended.", "products_less_reactants": {"enthalpy_at_298_K_kJ_per_mol": {"ωB97M-V": 86.0, "PBE0-D3(BJ)": 93.5, "r²SCAN-D4": 86.2, "ωB97M(2)": 94.9, "CCSD(T)": 90.4}, "agreement": "The 5 values agree on its sign. They span 9 kJ/mol, or 10% of ωB97M-V's.", "its_parts_kJ_per_mol": {"ωB97M-V electronic energy": 100.2, "spin–orbit shift": 0.3, "PBE0-D3(BJ) zero-point energy": -14.2, "heating to 298 K": -0.2}, "PBE0-D3(BJ)_entropy_at_298_K_J_per_mol_K": 170, "ωB97M-V_Gibbs_energy_at_1_bar_kJ_per_mol": {"298 K": 35, "500 K": 0, "700 K": -35}, "D3(BJ)_dispersion's_part_of_PBE0's_value_kJ_per_mol": 26.4}, "barrier": {"path": "One step, in the reactant's spin, in which a hydrogen moves from the ligand's β carbon to the centre, through a four-membered ring. No other mechanism was searched, and one may be faster.", "search": "It's the lowest found in 16 tries with the learned potential OrbMol-v2, refined in PBE0-D3(BJ). Only the potential's own saddle, which lies close by, was followed downhill to both sides.", "check_against_measurements": "This reaction counts as unchecked, as the check had too few cases like it. A check on 9 measured activation energies (of β-hydride elimination from alkyls of B, Al and Ga, and of the decay of SiH4, Si2H6 and GeH4) missed its marks, as only 5 gave a saddle in PBE0. With ωB97M-V added for such saddles, 9 of the same cases give one, and ωB97M-V is off by a mean of 10 kJ/mol (6.3%), and most on Si2H6, whose saddle lies under its products. Its changes between like molecules are 83% off, and too few are clear for a verdict.", "from_the_separate_reactants_to_the_saddle_without_tunnelling": {"enthalpy_at_298_K_kJ_per_mol": {"ωB97M-V": 88.2, "PBE0-D3(BJ)": 87.6, "r²SCAN-D4": 85.7, "ωB97M(2)": 88.7, "CCSD(T)": 89.3}, "agreement": "The 5 values agree on its sign. They span 4 kJ/mol, or 4% of ωB97M-V's.", "its_parts_kJ_per_mol": {"ωB97M-V electronic energy": 98.3, "spin–orbit shift": 0.7, "PBE0-D3(BJ) zero-point energy": -8.8, "heating to 298 K": -2.0}, "PBE0-D3(BJ)_entropy_at_298_K_J_per_mol_K": -20, "ωB97M-V_Gibbs_energy_at_1_bar_kJ_per_mol": {"298 K": 94, "500 K": 98, "700 K": 102}, "D3(BJ)_dispersion's_part_of_PBE0's_value_kJ_per_mol": -0.9}, "saddle_in_PBE0-D3(BJ)": {"imaginary_wavenumber_cm⁻¹": 463, "breaking": [{"bond": "C–H", "length_Å": 1.59, "order": 0.3}, {"bond": "Ta–C", "length_Å": 2.638, "order": 0.34}], "forming": [{"bond": "Ta–H", "length_Å": 1.764, "order": 0.55}], "moving_hydrogen's_intrinsic_charge_e": -0.05, "centre's_intrinsic_charge_e": 1.21, "atoms_Å": "Ta 0.000 0.000 0.000; C -0.954 -0.448 -2.397; C -1.767 -1.189 -1.558; C -3.141 -0.696 -1.207; C -1.591 -2.677 -1.454; H 0.216 0.381 -1.709; H -1.321 0.488 -2.803; H -0.193 -0.953 -2.982; H -3.237 0.384 -1.306; H -3.424 -0.980 -0.192; H -3.861 -1.168 -1.884; H -1.812 -3.039 -0.448; H -0.588 -3.000 -1.727; H -2.304 -3.158 -2.132; Cl -1.210 1.955 -0.212; Cl -1.319 -1.212 1.451; Cl 1.555 -1.578 -0.651; Cl 1.464 0.963 1.468"}}, "rates": {"method": "Transition-state theory for this one path, with no tunnelling or recrossing. It's capped where the step or its reverse would outrun the collisions of hard spheres 5 Å across. It's the forward rate alone, in the high-pressure limit, so a small molecule at a reactor's pressure can be far slower, and a surface far faster. The rates aren't checked against measurements, and an error of 10 kJ/mol changes one 8-fold at 300 °C. The methods share their entropies, whose error can be tenfold too, and isn't in the spread.", "200 °C": {"log10_of_the_rate_per_s": {"ωB97M-V": 2.2, "PBE0-D3(BJ)": 2.3, "r²SCAN-D4": 2.5, "ωB97M(2)": 2.2, "CCSD(T)": 2.1}, "spread_across_methods_in_powers_of_ten": 0.4, "in_ωB97M-V": {"set_by": "the saddle", "ΔH_kJ_per_mol": 87, "log10_of_the_prefactor_of_exp(−ΔH/RT)_per_s": 11.9}}, "300 °C": {"log10_of_the_rate_per_s": {"ωB97M-V": 4.0, "PBE0-D3(BJ)": 4.1, "r²SCAN-D4": 4.3, "ωB97M(2)": 4.0, "CCSD(T)": 3.9}, "spread_across_methods_in_powers_of_ten": 0.3, "in_ωB97M-V": {"set_by": "the saddle", "ΔH_kJ_per_mol": 87, "log10_of_the_prefactor_of_exp(−ΔH/RT)_per_s": 11.9}}, "400 °C": {"log10_of_the_rate_per_s": {"ωB97M-V": 5.3, "PBE0-D3(BJ)": 5.3, "r²SCAN-D4": 5.5, "ωB97M(2)": 5.2, "CCSD(T)": 5.2}, "spread_across_methods_in_powers_of_ten": 0.3, "in_ωB97M-V": {"set_by": "the saddle", "ΔH_kJ_per_mol": 86, "log10_of_the_prefactor_of_exp(−ΔH/RT)_per_s": 12.0}}}, "species": [{"species": "Ta(tBu)Cl4", "name": "(tert-butyl)tetrachlorotantalum", "formula": "C4H9Cl4Ta", "spin": "singlet", "starts_relaxed": {"by the learned potential": 24, "by DFT, until clearly higher": 2}, "in_PBE0-D3(BJ)": {"bonds_to_the_centre": [{"ligand": "tBu", "count": 1, "distances_Å": {"Ta–C": 2.146}, "bond_order": 0.87, "relaxed_force_constant_N_per_m": 165, "ligand's_intrinsic_charge_e": -0.15}, {"ligand": "Cl", "count": 2, "distances_Å": {"Ta–Cl": 2.32}, "bond_order": 0.93, "relaxed_force_constant_N_per_m": 211, "ligand's_intrinsic_charge_e": -0.32}, {"ligand": "Cl", "count": 2, "distances_Å": {"Ta–Cl": 2.294}, "bond_order": 1.01, "relaxed_force_constant_N_per_m": 211, "ligand's_intrinsic_charge_e": -0.29}], "angles_degrees": {"C–Ta–Cl": [93, 96, 111, 112], "Cl–Ta–Cl": [88, 89, 137, 171]}, "centre's_charge_e": {"intrinsic": 1.35, "Bader": 2.5}, "dipole_moment_D": 2.76, "highest_filled_level_eV": -8.2, "orbital_gap_eV": 5.07, "zero_point_energy_kJ_per_mol": 331.3, "entropy_at_298_K_J_per_mol_K": 501, "strongest_harmonic_infrared_bands_[cm⁻¹,km/mol]": [[360, 98], [378, 72], [396, 114], [3025, 94], [3110, 30]], "atoms_Å": "Ta 0.000 0.000 0.000; C -0.503 0.091 -2.955; C -0.993 -0.733 -1.756; C -2.500 -0.522 -1.550; C -0.743 -2.214 -2.054; H 0.568 -0.026 -3.128; H -0.722 1.153 -2.855; H -1.020 -0.278 -3.849; H -2.762 0.523 -1.392; H -2.889 -1.107 -0.715; H -3.013 -0.864 -2.456; H -1.097 -2.861 -1.252; H 0.312 -2.428 -2.223; H -1.291 -2.474 -2.967; Cl -0.780 2.166 -0.293; Cl -1.334 -0.160 1.859; Cl 0.945 -2.023 0.606; Cl 2.107 0.757 -0.489"}}, {"species": "TaHCl4", "name": "tetrachlorohydridotantalum", "formula": "HCl4Ta", "spin": "singlet", "starts_relaxed": {"by the learned potential": 16, "by DFT, until clearly higher": 3}, "in_PBE0-D3(BJ)": {"bonds_to_the_centre": [{"ligand": "H", "count": 1, "distances_Å": {"Ta–H": 1.722}, "bond_order": 0.84, "relaxed_force_constant_N_per_m": 228, "ligand's_intrinsic_charge_e": -0.16}, {"ligand": "Cl", "count": 2, "distances_Å": {"Ta–Cl": 2.29}, "bond_order": 1.01, "relaxed_force_constant_N_per_m": 252, "ligand's_intrinsic_charge_e": -0.28}, {"ligand": "Cl", "count": 2, "distances_Å": {"Ta–Cl": 2.26}, "bond_order": 1.07, "relaxed_force_constant_N_per_m": 268, "ligand's_intrinsic_charge_e": -0.25}], "angles_degrees": {"Cl–Ta–Cl": [96, 122, 157], "Cl–Ta–H": [78, 119]}, "centre's_charge_e": {"intrinsic": 1.21, "Bader": 2.47}, "dipole_moment_D": 0.45, "highest_filled_level_eV": -8.66, "orbital_gap_eV": 5.42, "zero_point_energy_kJ_per_mol": 33.9, "entropy_at_298_K_J_per_mol_K": 381, "strongest_harmonic_infrared_bands_[cm⁻¹,km/mol]": [[368, 20], [383, 256], [409, 11], [906, 17], [1986, 88]], "atoms_Å": "Ta 0.000 0.000 0.000; H 0.245 1.136 -1.271; Cl 2.252 -0.191 -0.365; Cl -2.119 0.804 -0.321; Cl -0.493 -2.144 -0.519; Cl 0.180 0.693 2.144"}}, {"species": "Me2C=CH2", "name": "isobutene", "formula": "C4H8", "smiles": "C=C(C)C", "spin": "singlet"}], "run_times": ["search over shapes, conformers and spins, with the learned potential OrbMol-v2, 3 runs (6 to 18 atoms): 18 to 103 s each on 4 vCPUs (AMD EPYC, Intel Xeon).", "PBE0-D3(BJ) relaxations and vibrations, in the DFT code (18 atoms): 853 s on 8 vCPUs (AMD EPYC).", "single points in four functionals, with PBE0's charges and bond orders, in the DFT code, 2 runs (18 atoms): 211 to 224 s each on 8 vCPUs (AMD EPYC).", "PBE0-D3(BJ) relaxations and vibrations, in the DFT code, 2 runs (6 to 12 atoms): 16 to 422 s each on 4 vCPUs (AMD EPYC).", "single points in four functionals, with PBE0's charges and bond orders, in the DFT code, 2 runs (6 to 12 atoms): 53 to 115 s each on 4 vCPUs (AMD EPYC).", "PBE0 single points without and with spin–orbit coupling, in the DFT code, 2 runs (18 atoms): 47 to 55 s each on 8 vCPUs (AMD EPYC).", "CCSD(T) in a triple-zeta basis, and MP2 in a quadruple-zeta one, in the DFT code, 2 runs (18 atoms): 518 to 649 s each on 32 vCPUs (AMD EPYC).", "PBE0 single points without and with spin–orbit coupling, in the DFT code, 2 runs (6 to 12 atoms): 4 to 10 s each on 4 vCPUs (AMD EPYC).", "CCSD(T) in a triple-zeta basis, and MP2 in a quadruple-zeta one, in the DFT code (6 atoms): 32 s on 16 vCPUs (AMD EPYC).", "CCSD(T) in a triple-zeta basis, and MP2 in a quadruple-zeta one, in the DFT code (12 atoms): 16 s on 8 vCPUs (AMD EPYC).", "search for the saddle point, with the learned potential OrbMol-v2 (18 atoms): 164 s on 4 vCPUs (AMD EPYC).", "PBE0-D3(BJ) saddle search and vibrations, in the DFT code (18 atoms): 364 s on 8 vCPUs (AMD EPYC)."]}